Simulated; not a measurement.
{"formula": "Ba3S4I2", "space_group": "C2/c", "property": "surface energy and band edges", "of": {"face": "(1 1 -1)", "terminations": ["I, with S at 0.34 Å beneath it as cut", "I, with Ba at 0.92 Å beneath it as cut"]}, "method": {"name": "r²SCAN+rVV10 on a slab, with HSE06 for the band edges that are marked so", "program": "dft", "known_error": "In our tests on ten faces, ionisation energies were on average 0.4 eV off in HSE06 and 0.8 in r²SCAN, and up to 1.1 and 1.7 too low (MgO), and seven faces' affinities 0.3 and 0.4 eV off on average, and up to 0.9 and 1.2; the surface energy is untested."}, "notes": ["The band edges are the crystal's own, and leave out the face's states in the gap, which either side may hold.", "The cut breaks 6.2 Ba–I (3.53 to 3.88 Å) and 6.2 Ba–S (3.12 to 3.29 Å) bonds per nm², for the two new faces together.", "The slab's two sides differ, so its energy and stress are their means, and any pair of numbers is in the order of the terminations.", "The slab is bare and stoichiometric. A learned potential (PET-OMat) chose its cut and starting positions, from which r²SCAN+rVV10 relaxed it, with its middle held. A reconstruction may have been missed.", "The values leave out spin–orbit coupling.", "The remaining notes are on the crystal's structure and ground state.", "The gap in r²SCAN+rVV10 is typically 20 to 30% too narrow, by our tests."], "structure": {"cell": {"a": 14.568, "b": 10.126, "c": 8.216, "beta": 101.91}, "sites": [["Ba", "4e", 0, 0.1776, 0.25], ["Ba", "8f", 0.1725, 0.4114, 0.7408], ["S", "8f", 0.0335, 0.4078, 0.9959], ["S", "8f", 0.2014, 0.2901, 0.4001], ["I", "8f", 0.1328, 0.0983, 0.9239]], "relaxed_in": "r²SCAN+rVV10", "starting_structure": "a calculated one from the Open Quantum Materials Database", "slab": {"atoms": 54, "thickness_A": 18.4, "surface_cell": {"a": 8.87, "b": 11.02, "gamma": 81.1}}}, "values": {"mean_surface_energy_J_per_m2": 0.41, "ionisation_energy_eV": [4.88, 5.02], "electron_affinity_eV": [2.41, 2.55], "ionisation_energy_hse06_eV": [5.3, 5.43], "electron_affinity_hse06_eV": [2.05, 2.18], "filled_surface_states_above_valence_top_eV": 0.18, "mean_tensile_surface_stress_averaged_over_directions_N_per_m": 0.4, "outer_atoms_move_out_from_slab_middle_A": [{"I": -0.03}, {"I": -0.11}]}, "ground_state": {"method": "r²SCAN+rVV10", "program": "dft", "energy_above_hull_meV_per_atom": 0, "magnetic_order": "none"}, "run_times": {"this_property": ["The learned potential PET-OMat, first guess at the structure, which DFT may not use (18 atoms): 12 s on 4 vCPUs (AMD EPYC).", "The learned potential PET-OMat, screening and relaxations of candidate slabs, 3 runs (at most 128 atoms): from 1.9 min (1 face) to 11 min (14 faces) on 16 vCPUs (AMD EPYC), summing to 15 min.", "r²SCAN+rVV10 single point, 18 runs: from 11 s (36 atoms, 18 k-points) to 7.9 min (108 atoms, 20 k-points, cell with vacuum) on 16 vCPUs (AMD EPYC), summing to 24 min.", "r²SCAN+rVV10 single point, 2 runs (18 atoms): 19 s (3×3×3 k-mesh) and 21 s (24 k-points) on 4 vCPUs (AMD EPYC).", "r²SCAN+rVV10 relaxation in a fixed cell, 6 runs (cell with vacuum): from 29 s (36 atoms, 4 k-points, 7 steps) to 72 s (108 atoms, 2 k-points, 5 steps) on 16 vCPUs (AMD EPYC), summing to 4.5 min.", "r²SCAN+rVV10 single point with band energies, 3 runs (cell with vacuum): from 1.7 min (54 atoms, 9 k-points, bands at 20 k-points) to 5.2 min (108 atoms, 6 k-points, bands at 17 k-points) on 16 vCPUs (AMD EPYC), summing to 8.8 min.", "r²SCAN+rVV10 single point with band energies, 2 runs (18 atoms, bands at 1 k-point): 17 s (12 k-points) and 19 s (18 k-points) on 4 vCPUs (AMD EPYC).", "HSE06 single point with band energies (18 atoms, 18 k-points, bands at 2 k-points): 22 s on 32 vCPUs (AMD EPYC).", "HSE06 single point, 3 runs (cell with vacuum): from 66 s (36 atoms, 4 k-points) to 2.5 min (72 atoms, 2 k-points) on 16 vCPUs (AMD EPYC), summing to 5.0 min.", "Together these used 16 vCPU-hours.", "These runs were for 5 cuts of its faces together."]}}